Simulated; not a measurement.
{"formula": "BaCr10S16", "space_group": "P-1", "property": "magnetic ground state among collinear orders", "method": {"name": "r²SCAN", "program": "dft", "known_error": "On insulators without a U in our tests, it told rightly whether a magnet has a net moment or is an antiferromagnet in 124 of 135, missed measured ordered moments by 0.4 μB on average, and gave an order to 9 of 22 that really have none. Its competing phases and elements may have used one too. Put on one zero, their energies agreed within 0.13 meV per atom in nine of ten, but about one magnetic run in fifty ended in another state."}, "notes": ["The moments are spins alone, and a site's is that within a sphere whose radius is about 0.4 of its atom's shortest bond.", "A label such as Cr1 counts that element's sites, in the structure's order."], "caution": "Some of these results are doubtful; see the notes after them.", "values": {"magnetic_order": "ferrimagnetic", "kind_of_order_is_decided_in_this_method": true, "net_moment_μB_per_formula_unit": 0.0, "site_moments_μB": {"Cr1": 2.63, "Cr2": -2.63, "Cr3": [2.65, -2.65], "Cr4": [2.63, -2.63], "Cr5": [2.63, -2.63], "Cr6": [2.66, -2.66], "S2": [0.04, -0.08], "S3": [0.03, -0.03], "S6": [0.03, -0.03], "S7": [0.08, -0.04]}, "list_of_orders": [{"order": "spins opposed in all of the Cr3–Cr5 pairs at 3.05 Å, none of the Cr4–Cr4 pairs at 3.37 Å, all of the Cr1–Cr5 pairs at 4.38 Å, all of the Cr2–Cr5 pairs at 4.38 Å and all of the Cr1–Cr4 pairs at 4.41 Å", "energy_meV_per_magnetic_atom": -4.3}, {"order": "spins opposed in all of the Cr3–Cr5 pairs at 3.05 Å, none of the Cr4–Cr4 pairs at 3.37 Å, all of the Cr1–Cr5 pairs at 4.38 Å, none of the Cr2–Cr5 pairs at 4.38 Å and all of the Cr1–Cr4 pairs at 4.41 Å", "energy_meV_per_magnetic_atom": -3.9}, {"order": "spins opposed in all of the Cr3–Cr5 pairs at 3.05 Å, none of the Cr4–Cr4 pairs at 3.37 Å, none of the Cr1–Cr5 pairs at 4.38 Å, all of the Cr2–Cr5 pairs at 4.38 Å and none of the Cr1–Cr4 pairs at 4.41 Å", "energy_meV_per_magnetic_atom": -3.8}, {"order": "the ground state's order (spins opposed in all of the Cr3–Cr5 pairs at 3.05 Å, all of the Cr4–Cr4 pairs at 3.37 Å, half of the Cr1–Cr5 pairs at 4.38 Å, half of the Cr2–Cr5 pairs at 4.38 Å and half of the Cr1–Cr4 pairs at 4.41 Å)", "energy_meV_per_magnetic_atom": -0.2}, {"order": "parallel spins", "energy_meV_per_magnetic_atom": 0}]}, "structure": {"cell": {"a": 6.909, "b": 9.1, "c": 9.274, "alpha": 71.96, "beta": 68.11, "gamma": 79.05}, "sites": [["Ba", "1a", 0, 0, 0], ["Cr", "1b", 0, 0, 0.5], ["Cr", "1f", 0.5, 0, 0.5], ["Cr", "2i", 0.1604, 0.3161, 0.5208], ["Cr", "2i", 0.1836, 0.5863, 0.8383], ["Cr", "2i", 0.3161, 0.4087, 0.1622], ["Cr", "2i", 0.3405, 0.6829, 0.4775], ["S", "2i", 0.0406, 0.5226, 0.6581], ["S", "2i", 0.1297, 0.8296, 0.325], ["S", "2i", 0.1585, 0.335, 0.0121], ["S", "2i", 0.2104, 0.8479, 0.6554], ["S", "2i", 0.2892, 0.1521, 0.3458], ["S", "2i", 0.338, 0.662, 0.9891], ["S", "2i", 0.3692, 0.1705, 0.675], ["S", "2i", 0.46, 0.4778, 0.3417]], "relaxed_in": "r²SCAN", "starting_structure": "a calculated one from the Materials Project"}, "ground_state": {"method": "r²SCAN", "program": "dft", "energy_above_hull_meV_per_atom": 0}, "notes_on_the_results": {"notes": ["By their coarse meshes of k-points, the list's energies can be several meV off.", "Its opposed Cr moments are equal, as in an antiferromagnet, and it counts as ferrimagnetic only because no symmetry relates their sites. Spins are opposed in all of the Cr3–Cr5 pairs at 2.98 Å and in all of the Cr4–Cr6 pairs at 3.00 Å.", "This is the lowest state found from 63 collinear starts. The list's distances and energies, per Cr, are from rougher runs with fewer k-points, on the structure relaxed from parallel spins. With the two compared states relaxed and with the full k-points, this state lies 13.6 meV per Cr below parallel spins. The order that is lowest in the list ends 3.5 meV per Cr above this one. The list leaves out further states, from −2.1 up.", "In its magnetic order, a distortion shifts atoms by up to 0.06 Å, which is averaged out in the structure that is given.", "Without a U, the gap in r²SCAN of a compound with moments on an open d shell can be several times too narrow."]}}